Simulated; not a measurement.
{"formula": "Na2Sn(BO3)2", "space_group": "R-3", "property": "spin–orbit splittings at the band edges", "method": {"name": "r²SCAN with spin–orbit coupling", "program": "dft", "known_error": "In our tests on 11 semiconductors with no atom heavier than tellurium, r²SCAN's split-off energies were typically 5% under the measured ones (in Carrier and Wei, arXiv:cond-mat/0403409), while its gaps are usually too narrow, and its spin splittings have had only one test against measurement (Sakano et al., arXiv:1205.3005)."}, "notes": ["The bands, and so the gap, were made self-consistent with spin–orbit coupling, with no atom moved.", "The crystal has an inversion, which with time reversal keeps every level twofold, so no band's spins are split.", "Coordinates of k are in the reciprocal axes of the conventional cell.", "The remaining notes are on the crystal's structure and ground state.", "The gap in r²SCAN is typically 20 to 30% too narrow, by our tests."], "structure": {"cell": {"a": 4.972, "c": 16.571}, "sites": [["Na", "6c", 0, 0, 0.1933], ["Sn", "3a", 0, 0, 0], ["B", "6c", 0, 0, 0.4056], ["O", "18f", 0.0313, 0.4239, 0.2581]], "relaxed_in": "r²SCAN", "starting_structure": "a calculated one, made by putting other elements into a structure from the Materials Project or the Crystallography Open Database and relaxing it with the learned potential PET-OMat"}, "values": {"r²SCAN_gap_without_the_coupling_eV": 4.15, "r²SCAN_gap_with_the_coupling_eV": 4.16, "valence_top_at": "zone-boundary point k = (0, 0.5, 1)", "conduction_bottom_at": "Γ", "valence_spin_splitting_meV": 0, "valence_spin_splitting_coefficient_α_eV_Å": 0, "conduction_spin_splitting_meV": 0, "conduction_spin_splitting_coefficient_α_eV_Å": 0}, "ground_state": {"method": "r²SCAN", "program": "dft", "energy_above_hull_meV_per_atom": 0, "magnetic_order": "none"}, "notes_on_the_results": {"notes": ["Without the coupling, neither edge is a threefold level that lies clear of the other bands, so no split-off energy is given."]}, "run_times": {"this_property": ["r²SCAN+SOC single point with band energies (11 atoms, 81 k-points, with a search for the band edges over many further k-points): 22 s on 16 vCPUs (Intel Xeon)."]}}